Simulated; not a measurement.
{"subject": "A step of wet etching: the Si–N bond of SiF₃–N(SiH₃)₂, attacked in water by water, helped by NH₃, with 3 further water molecules", "context": "The cluster is a free molecule that stands for one site of silicon nitride, with no lattice to hold it. The etchant is met in ammonia and the SC-1 clean. Clusters and etchants are crossed systematically, so this needn't be a workable etch, and one step's rate isn't a film's etch rate.", "cluster_smiles": "F[Si:1](F)(F)[N:2]([SiH3])[SiH3]", "etchant_smiles": "[OH2:3].N", "numbered_atoms": "1 is the centre, 2 leaves it, and 3 or an atom like it attacks. Protons on N, O, S and halogens are free to move, so the names are of the starting forms.", "total_charge": 0, "method": {"search": "A learned potential (OrbMol-v2), with a correction for the solvent that we fitted to DFT, searched at random for the complexes, intermediates and saddles, with protons passing directly or by way of the other molecules. It kept only paths on which the named etchant breaks the named bond, though a water may bind the centre too, and which leave the cluster's other bonds whole. So an attack by another of the molecules, on another bond or on a capping group may be faster. Most of that search ran on a quicker network that we taught to copy the potential, which then refined the lowest. All structures are closed shells, so no path by way of radicals, or of the solid's own electrons and holes, was searched.", "structures_and_vibrations": "B3LYP-D4 in PySCF, in a C-PCM continuum of water with SMD's radii (but at least 2 Å for metals), then converged the lowest candidates, followed each saddle downhill to both its ends by relaxations in short steps, and gave the vibrations, by differences of its forces. Its basis is def2-SVP on H to F, and def2-TZVP on heavier atoms without the main groups' f functions, with diffuse functions on N, chalcogens and halogens. Every structure, vibration and energy here is from DFT or beyond. ", "energies": "Final energies are single points by PySCF, in the def2-TZVPD basis with density fitting, in SMD's continuum of water at 25 °C, with SMD18's radii for Br and I and at least 2 Å for each metal. Elements past Kr have def2's scalar-relativistic core potentials, and there is no other relativity, no spin–orbit coupling and no counterpoise correction. The second continuum is C-PCM, with 1.2 times the van der Waals radii (1.32 Å for H, and at least 2.4 Å for metals) and no surface tensions. The values in a vacuum are on the same structures. There most ions with two or more negative charges don't bind their last electrons, which only the basis holds in. CCSD(T) is a composite estimate of its basis limit in a vacuum, with ωB97M-V's solvation energy added: Hartree–Fock in quadruple zeta, MP2's correlation extrapolated from triple and quadruple zeta (both by PySCF), and Psi4's DLPNO-CCSD(T) less its local MP2 in triple zeta, with its normal cut-offs, but for a tight one on pairs and looser ones on triples. The bases are jun-cc-pV(n+d)Z for H, B to F and Al to Cl, cc-pwCVnZ for the d block, and aug-cc-pwCVnZ less its highest diffuse shell for the heavier p block, with core potentials from Cu on. The d block's outer cores and the heavier p block's d shells are correlated, and other cores are frozen. On 14 small reactions of ours, the local approximation was 0.014 eV (0.6% of their mean size) from canonical CCSD(T) on average, and at most 0.04 eV (3%), and bound every complex a little too weakly.", "charges_and_bond_orders": "Charges, Wiberg's bond orders (both in intrinsic atomic orbitals) and frontier levels are ωB97M-V's in SMD. Atoms are numbered by their lines in that point's own structure, and angles are in degrees.", "free_energies": "A free energy adds to each method's energy the zero-point and thermal terms of a rigid rotor and harmonic oscillator, with Grimme's free-rotor entropy for soft modes, at 1 mol/L. Each state is the lowest arrangement that was found for it, with no symmetry number or entropy of conformers, so values are for one bond. Changes of conformer and of hydrogen bonds, the moves of protons away from an intermediate's centre or within the reactants' and products' complexes, and a metal's uptake of water are all taken to be fast.", "barriers_and_rates": "The barrier is the largest rise in free energy along the path, from the separate reactants, their complex, or any intermediate that is reached before that rise's top. B3LYP-D4, with estimated thermal terms, judges which minima off the path are so reached. But where such a minimum seemed deep enough to raise the barrier, and its way in lay within about 30 kJ/mol of that top, ωB97M-V at 25 °C settles it for all methods. Every method's barrier is along the path that is lowest by ωB97M-V, which needn't be its own lowest. Rates are Eyring's, with no tunnelling or recrossing. The continuum is that of pure water at 25 °C at every temperature, which is a rough stand-in for a hot or concentrated bath, and its own entropy is counted in the energy. Bringing molecules together costs a gas's entropy here, so a barrier from the separate reactants probably grows too fast with temperature, by roughly 15 kJ/mol in 100 K, and these rates give no reliable activation energy."}, "known_errors": "These calculations missed their check against measurements, in every method. On 31 measured rates of molecules in water, ωB97M-V's barriers are 13 kJ/mol (17%) off on average, which is over a hundredfold in rate. It orders 49 of 53 clearly different pairs of molecules' rates rightly, but its differences are about as far off as the measured ones are large. Against 19 etch rates of Si, Ge and their compounds, each taken as one site's barrier, it's 27 kJ/mol (30%) off, and orders only 16 of 21 clear pairs rightly, so it doesn't predict selectivities. Its 22 activation energies are 30 kJ/mol (51%) too low on average. No molecule tested an oxidation, fluoride's attack on Si, or any bond of Si or Ge but Si–O, and nothing tested HfO₂, ZrO₂, a low-k film or any III–V compound but AlN. For Si–N bonds, ωB97M-V's barriers are 38 kJ/mol (40%) too low on average against six etch rates of silicon nitride, and they wrongly make it faster than silica in dilute HF. Water's own path also runs in such a bath, so a barrier above water's doesn't mean that this etchant slows the step. In our own tests, three new searches in place of the one, with an earlier and less thorough way of following them up, moved 102 barriers by 4 kJ/mol (6%) on average, 13 of them by over 10, and by at most 26. Converging and vibrating the structures again in a triple-zeta basis on every atom moved 21 smaller cases' barriers by 1.2 kJ/mol (1.4%) on average, and by at most 4. The forces leave out the grid's response. Adding it, on a finer grid, moved 34 structures' free energies by 0.3 kJ/mol on average (0.4% of a typical barrier), and by at most 3.", "separate_reactants": {"about": "The zero of every level is the cluster alone at 1 mol/L, and the etchant together with its waters at 1 mol/L, each in the continuum.", "cluster": {"centre": "Si2", "centre's_charge": 2.08, "centre's_neighbours": [{"atoms": "Si2–N5", "group": "N(Si)(Si), which leaves", "length_ang": 1.675, "bond_order": 0.83, "charge": -1.36, "hydrogen_bonds_accepted": 0}, {"atoms": "Si2–F1", "group": "F", "length_ang": 1.591, "bond_order": 0.66, "charge": -0.56, "hydrogen_bonds_accepted": 0, "angle_from_the_leaving_atom": 114}, {"atoms": "Si2–F3", "group": "F", "length_ang": 1.592, "bond_order": 0.65, "charge": -0.56, "hydrogen_bonds_accepted": 0, "angle_from_the_leaving_atom": 110}, {"atoms": "Si2–F4", "group": "F", "length_ang": 1.592, "bond_order": 0.66, "charge": -0.56, "hydrogen_bonds_accepted": 0, "angle_from_the_leaving_atom": 114}], "highest_filled_eV": -10.519, "lowest_empty_eV": 0.73}, "etchant_with_its_waters": {"molecules": "NH₃ + 4 H₂O", "highest_filled_eV": -10.638, "imaginary_modes_counted_as_real_per_cm": ["34i"]}}, "mechanism": "associative: the centre takes a new group, and the bond breaks afterwards", "lowest_path_found": [{"point": "the reactants' complex", "molecules": "Si₃H₆NF₃ + NH₃ + 4 H₂O", "free_energy_at_25_C_kJ_per_mol": {"ωB97M-V": 32.6, "PBE0-D3(BJ)": 35.5, "r²SCAN-D4": 30.3, "LC-ωPBE-D3(BJ)": 35.4, "ωB97M-V in C-PCM": 36.1}, "energy_without_thermal_terms_by_ωB97M-V_kJ_per_mol": -29.8, "centre": "Si2", "centre's_charge": 2.05, "centre's_neighbours": [{"atoms": "Si2–N5", "group": "N(Si)(Si), which leaves", "length_ang": 1.68, "bond_order": 0.83, "charge": -1.35, "hydrogen_bonds_accepted": 0}, {"atoms": "Si2–F1", "group": "F", "length_ang": 1.591, "bond_order": 0.65, "charge": -0.56, "hydrogen_bonds_accepted": 0, "angle_from_the_leaving_atom": 117}, {"atoms": "Si2–F3", "group": "F", "length_ang": 1.604, "bond_order": 0.63, "charge": -0.57, "hydrogen_bonds_accepted": 0, "angle_from_the_leaving_atom": 108}, {"atoms": "Si2–F4", "group": "F", "length_ang": 1.589, "bond_order": 0.66, "charge": -0.56, "hydrogen_bonds_accepted": 0, "angle_from_the_leaving_atom": 115}]}, {"point": "held point 1", "what": "No lower saddle was found for this part, in which Si2–O10 forms. In its place this is the structure relaxed with Si2–O10 held apart, from which DFT falls to the bonded side when it's let go.", "force_left_on_that_bond_eV_per_ang": 0.05, "free_energy_at_25_C_kJ_per_mol": {"ωB97M-V": 33.0, "PBE0-D3(BJ)": 36.9, "r²SCAN-D4": 30.9, "LC-ωPBE-D3(BJ)": 36.3, "ωB97M-V in C-PCM": 37.3}, "energy_without_thermal_terms_by_ωB97M-V_kJ_per_mol": -25.1, "centre": "Si2", "centre's_charge": 2.05, "centre's_neighbours": [{"atoms": "Si2–N5", "group": "N(Si)(Si), which leaves", "length_ang": 1.677, "bond_order": 0.84, "charge": -1.35, "hydrogen_bonds_accepted": 0}, {"atoms": "Si2–F1", "group": "F", "length_ang": 1.59, "bond_order": 0.65, "charge": -0.56, "hydrogen_bonds_accepted": 0, "angle_from_the_leaving_atom": 115}, {"atoms": "Si2–F3", "group": "F", "length_ang": 1.587, "bond_order": 0.66, "charge": -0.56, "hydrogen_bonds_accepted": 0, "angle_from_the_leaving_atom": 114}, {"atoms": "Si2–F4", "group": "F", "length_ang": 1.598, "bond_order": 0.65, "charge": -0.57, "hydrogen_bonds_accepted": 0, "angle_from_the_leaving_atom": 111}, {"atoms": "Si2–O10", "group": "OH₂", "length_ang": 3.368, "bond_order": 0, "charge": -0.84, "hydrogen_bonds_accepted": 0, "angle_from_the_leaving_atom": 78}]}, {"point": "intermediate 1", "what": "an adduct", "molecules": "Si₃H₈NOF₃ + NH₃ + 3 H₂O", "free_energy_at_25_C_kJ_per_mol": {"ωB97M-V": 6.4, "PBE0-D3(BJ)": 3.4, "r²SCAN-D4": -3.9, "LC-ωPBE-D3(BJ)": 3.1, "ωB97M-V in C-PCM": 11.7}, "energy_without_thermal_terms_by_ωB97M-V_kJ_per_mol": -60.9, "centre": "Si2", "centre's_charge": 1.98, "centre's_neighbours": [{"atoms": "Si2–N5", "group": "N(Si)(Si), which leaves", "length_ang": 1.736, "bond_order": 0.74, "charge": -1.33, "hydrogen_bonds_accepted": 0}, {"atoms": "Si2–F1", "group": "F", "length_ang": 1.697, "bond_order": 0.5, "charge": -0.63, "hydrogen_bonds_accepted": 0, "angle_from_the_leaving_atom": 93}, {"atoms": "Si2–F3", "group": "F", "length_ang": 1.638, "bond_order": 0.6, "charge": -0.6, "hydrogen_bonds_accepted": 0, "angle_from_the_leaving_atom": 120}, {"atoms": "Si2–F4", "group": "F", "length_ang": 1.695, "bond_order": 0.5, "charge": -0.63, "hydrogen_bonds_accepted": 0, "angle_from_the_leaving_atom": 93}, {"atoms": "Si2–O12", "group": "OH₂", "length_ang": 1.721, "bond_order": 0.57, "charge": -0.73, "hydrogen_bonds_accepted": 0, "angle_from_the_leaving_atom": 123}]}, {"point": "saddle 1", "what": "Between the two ends of its descents, H27 moves from O11 to N9 and H28 moves from O12 to O11.", "unstable_mode_per_cm": "498i", "that_mode_mostly_changes": ["O11–H28", "O12–H28", "N9–H27"], "free_energy_at_25_C_kJ_per_mol": {"ωB97M-V": 1.3, "PBE0-D3(BJ)": -4.1, "r²SCAN-D4": -13.1, "LC-ωPBE-D3(BJ)": -4.2, "ωB97M-V in C-PCM": 7.3}, "energy_without_thermal_terms_by_ωB97M-V_kJ_per_mol": -58.6, "note": "By ωB97M-V, with the thermal terms, it lies under a neighbouring minimum, and so is no barrier from that side.", "centre": "Si2", "centre's_charge": 1.97, "centre's_neighbours": [{"atoms": "Si2–N5", "group": "N(Si)(Si), which leaves", "length_ang": 1.739, "bond_order": 0.73, "charge": -1.33, "hydrogen_bonds_accepted": 0}, {"atoms": "Si2–F1", "group": "F", "length_ang": 1.703, "bond_order": 0.49, "charge": -0.63, "hydrogen_bonds_accepted": 0, "angle_from_the_leaving_atom": 92}, {"atoms": "Si2–F3", "group": "F", "length_ang": 1.641, "bond_order": 0.6, "charge": -0.6, "hydrogen_bonds_accepted": 0, "angle_from_the_leaving_atom": 120}, {"atoms": "Si2–F4", "group": "F", "length_ang": 1.7, "bond_order": 0.49, "charge": -0.63, "hydrogen_bonds_accepted": 0, "angle_from_the_leaving_atom": 93}, {"atoms": "Si2–O12", "group": "OH₂", "length_ang": 1.706, "bond_order": 0.6, "charge": -0.77, "hydrogen_bonds_accepted": 0, "angle_from_the_leaving_atom": 123}], "other_changing_bonds": [{"atoms": "N9–H27", "length_ang": 1.487, "bond_order": 0.28}, {"atoms": "O11–H27", "length_ang": 1.083, "bond_order": 0.57}, {"atoms": "O11–H28", "length_ang": 1.277, "bond_order": 0.36}, {"atoms": "O12–H28", "length_ang": 1.143, "bond_order": 0.47}], "other_imaginary_modes_counted_as_real_per_cm": ["47i"]}, {"point": "intermediate 2", "what": "an adduct", "molecules": "Si₃H₇NOF₃⁻ + NH₄⁺ + 3 H₂O", "free_energy_at_25_C_kJ_per_mol": {"ωB97M-V": -41.4, "PBE0-D3(BJ)": -38.6, "r²SCAN-D4": -42.7, "LC-ωPBE-D3(BJ)": -44.3, "ωB97M-V in C-PCM": -35.2}, "energy_without_thermal_terms_by_ωB97M-V_kJ_per_mol": -118.8, "centre": "Si2", "centre's_charge": 1.95, "centre's_neighbours": [{"atoms": "Si2–N5", "group": "N(Si)(Si), which leaves", "length_ang": 1.741, "bond_order": 0.72, "charge": -1.33, "hydrogen_bonds_accepted": 0}, {"atoms": "Si2–F1", "group": "F", "length_ang": 1.714, "bond_order": 0.49, "charge": -0.63, "hydrogen_bonds_accepted": 0, "angle_from_the_leaving_atom": 92}, {"atoms": "Si2–F3", "group": "F", "length_ang": 1.641, "bond_order": 0.6, "charge": -0.6, "hydrogen_bonds_accepted": 0, "angle_from_the_leaving_atom": 120}, {"atoms": "Si2–F4", "group": "F", "length_ang": 1.724, "bond_order": 0.47, "charge": -0.61, "hydrogen_bonds_accepted": 1, "angle_from_the_leaving_atom": 92}, {"atoms": "Si2–O10", "group": "OH", "length_ang": 1.69, "bond_order": 0.66, "charge": -0.85, "hydrogen_bonds_accepted": 2, "angle_from_the_leaving_atom": 122}]}, {"point": "saddle 2", "what": "Between the two ends of its descents, H22 moves from N9 to N5.", "unstable_mode_per_cm": "1032i", "that_mode_mostly_changes": ["N9–H22", "N5–H22"], "free_energy_at_25_C_kJ_per_mol": {"ωB97M-V": 16.6, "PBE0-D3(BJ)": 11.6, "r²SCAN-D4": 3.2, "LC-ωPBE-D3(BJ)": 10.0, "ωB97M-V in C-PCM": 21.0}, "energy_without_thermal_terms_by_ωB97M-V_kJ_per_mol": -47.2, "centre": "Si2", "centre's_charge": 1.98, "centre's_neighbours": [{"atoms": "Si2–N5", "group": "NH(Si)(Si), which leaves", "length_ang": 1.919, "bond_order": 0.49, "charge": -1.21, "hydrogen_bonds_accepted": 0}, {"atoms": "Si2–F1", "group": "F", "length_ang": 1.688, "bond_order": 0.54, "charge": -0.63, "hydrogen_bonds_accepted": 0, "angle_from_the_leaving_atom": 178}, {"atoms": "Si2–F3", "group": "F", "length_ang": 1.637, "bond_order": 0.59, "charge": -0.6, "hydrogen_bonds_accepted": 0, "angle_from_the_leaving_atom": 89}, {"atoms": "Si2–F4", "group": "F", "length_ang": 1.644, "bond_order": 0.58, "charge": -0.59, "hydrogen_bonds_accepted": 0, "angle_from_the_leaving_atom": 89}, {"atoms": "Si2–O11", "group": "OH", "length_ang": 1.65, "bond_order": 0.72, "charge": -0.89, "hydrogen_bonds_accepted": 1, "angle_from_the_leaving_atom": 89}], "other_changing_bonds": [{"atoms": "N5–H22", "length_ang": 1.253, "bond_order": 0.47}, {"atoms": "N9–H22", "length_ang": 1.367, "bond_order": 0.37}]}, {"point": "intermediate 3", "what": "an adduct", "molecules": "Si₃H₈NOF₃ + NH₃ + 3 H₂O", "free_energy_at_25_C_kJ_per_mol": {"ωB97M-V": 6.0, "PBE0-D3(BJ)": 8.3, "r²SCAN-D4": 1.1, "LC-ωPBE-D3(BJ)": 3.0, "ωB97M-V in C-PCM": 12.4}, "energy_without_thermal_terms_by_ωB97M-V_kJ_per_mol": -62.8, "centre": "Si2", "centre's_charge": 1.99, "centre's_neighbours": [{"atoms": "Si2–N5", "group": "NH(Si)(Si), which leaves", "length_ang": 2.008, "bond_order": 0.41, "charge": -1.11, "hydrogen_bonds_accepted": 0}, {"atoms": "Si2–F1", "group": "F", "length_ang": 1.635, "bond_order": 0.58, "charge": -0.59, "hydrogen_bonds_accepted": 0, "angle_from_the_leaving_atom": 86}, {"atoms": "Si2–F3", "group": "F", "length_ang": 1.67, "bond_order": 0.56, "charge": -0.62, "hydrogen_bonds_accepted": 0, "angle_from_the_leaving_atom": 176}, {"atoms": "Si2–F4", "group": "F", "length_ang": 1.634, "bond_order": 0.59, "charge": -0.58, "hydrogen_bonds_accepted": 1, "angle_from_the_leaving_atom": 87}, {"atoms": "Si2–O8", "group": "OH", "length_ang": 1.628, "bond_order": 0.77, "charge": -0.92, "hydrogen_bonds_accepted": 1, "angle_from_the_leaving_atom": 88}]}, {"point": "saddle 3", "what": "Between the two ends of its descents, Si2–N5 breaks and H20 moves from O8 to N9.", "unstable_mode_per_cm": "759i", "that_mode_mostly_changes": ["N9–H20", "O8–H20"], "free_energy_at_25_C_kJ_per_mol": {"ωB97M-V": 7.2, "PBE0-D3(BJ)": 6.3, "r²SCAN-D4": -3.7, "LC-ωPBE-D3(BJ)": 2.2, "ωB97M-V in C-PCM": 14.4}, "energy_without_thermal_terms_by_ωB97M-V_kJ_per_mol": -56.8, "centre": "Si2", "centre's_charge": 1.97, "centre's_neighbours": [{"atoms": "Si2–N5", "group": "NH(Si)(Si), which leaves", "length_ang": 2.049, "bond_order": 0.38, "charge": -1.11, "hydrogen_bonds_accepted": 0}, {"atoms": "Si2–F1", "group": "F", "length_ang": 1.638, "bond_order": 0.58, "charge": -0.59, "hydrogen_bonds_accepted": 0, "angle_from_the_leaving_atom": 85}, {"atoms": "Si2–F3", "group": "F", "length_ang": 1.676, "bond_order": 0.55, "charge": -0.63, "hydrogen_bonds_accepted": 0, "angle_from_the_leaving_atom": 174}, {"atoms": "Si2–F4", "group": "F", "length_ang": 1.637, "bond_order": 0.58, "charge": -0.58, "hydrogen_bonds_accepted": 1, "angle_from_the_leaving_atom": 86}, {"atoms": "Si2–O8", "group": "OH", "length_ang": 1.609, "bond_order": 0.83, "charge": -0.97, "hydrogen_bonds_accepted": 1, "angle_from_the_leaving_atom": 88}], "other_changing_bonds": [{"atoms": "O8–H20", "length_ang": 1.193, "bond_order": 0.43}, {"atoms": "N9–H20", "length_ang": 1.307, "bond_order": 0.42}]}, {"point": "the products' complex", "molecules": "SiH₂O₂F₃⁻ + Si₂H₇N + NH₄⁺ + 2 H₂O", "free_energy_at_25_C_kJ_per_mol": {"ωB97M-V": -64.0, "PBE0-D3(BJ)": -60.6, "r²SCAN-D4": -69.3, "LC-ωPBE-D3(BJ)": -65.4, "ωB97M-V in C-PCM": -61.2}, "energy_without_thermal_terms_by_ωB97M-V_kJ_per_mol": -140.0, "centre": "Si2", "centre's_charge": 1.99, "centre's_neighbours": [{"atoms": "Si2–N5", "group": "NH(Si)(Si), which leaves", "length_ang": 3.856, "bond_order": 0, "charge": -1.17, "hydrogen_bonds_accepted": 1}, {"atoms": "Si2–F1", "group": "F", "length_ang": 1.706, "bond_order": 0.51, "charge": -0.65, "hydrogen_bonds_accepted": 0}, {"atoms": "Si2–F3", "group": "F", "length_ang": 1.64, "bond_order": 0.59, "charge": -0.6, "hydrogen_bonds_accepted": 0}, {"atoms": "Si2–F4", "group": "F", "length_ang": 1.705, "bond_order": 0.48, "charge": -0.63, "hydrogen_bonds_accepted": 1}, {"atoms": "Si2–O8", "group": "OH", "length_ang": 1.674, "bond_order": 0.68, "charge": -0.88, "hydrogen_bonds_accepted": 1}, {"atoms": "Si2–O12", "group": "OH", "length_ang": 1.674, "bond_order": 0.69, "charge": -0.89, "hydrogen_bonds_accepted": 1}]}], "barrier": {"at_25_C_kJ_per_mol": {"ωB97M-V": 58.1, "PBE0-D3(BJ)": 50.1, "r²SCAN-D4": 45.9, "LC-ωPBE-D3(BJ)": 54.3, "ωB97M-V in C-PCM": 56.2}, "range_over_the_methods_kJ_per_mol": 12.2, "that_range_as_percent_of_ωB97M-V's_barrier": 21, "by_ωB97M-V_it_runs": "from intermediate 2 to saddle 2", "its_parts_by_ωB97M-V_kJ_per_mol": {"energy_in_a_vacuum": 63.1, "the_continuum": 8.5, "zero_point_energy": -14.1, "thermal_enthalpy": -1.3, "minus_T_times_entropy": 1.8}, "the_same_rise_by_the_structures'_B3LYP-D4_kJ_per_mol": 56.9}, "rates": [{"celsius": 25, "barrier_by_ωB97M-V_kJ_per_mol": 58.1, "log10_of_the_rate_per_second_with_1_mol_per_L_of_etchant": {"ωB97M-V": 2.6, "PBE0-D3(BJ)": 4.0, "r²SCAN-D4": 4.7, "LC-ωPBE-D3(BJ)": 3.3, "ωB97M-V in C-PCM": 2.9}}, {"celsius": 80, "barrier_by_ωB97M-V_kJ_per_mol": 58.3, "log10_of_the_rate_per_second_with_1_mol_per_L_of_etchant": {"ωB97M-V": 4.2, "PBE0-D3(BJ)": 5.4, "r²SCAN-D4": 6.0, "LC-ωPBE-D3(BJ)": 4.8, "ωB97M-V in C-PCM": 4.5}}], "another_path": {"mechanism": "associative: the centre takes a new group, and the bond breaks afterwards", "points": ["the reactants' complex", {"point": "saddle 4", "what": "Between the two ends of its descents, Si2–O10 forms and H25 moves from O10 to N9.", "unstable_mode_per_cm": "56i", "that_mode_mostly_changes": ["Si2–O10"], "free_energy_at_25_C_kJ_per_mol": {"ωB97M-V": 37.3, "PBE0-D3(BJ)": 42.1, "r²SCAN-D4": 35.4, "LC-ωPBE-D3(BJ)": 40.7, "ωB97M-V in C-PCM": 39.0}, "energy_without_thermal_terms_by_ωB97M-V_kJ_per_mol": -26.8, "centre": "Si2", "centre's_charge": 2.02, "centre's_neighbours": [{"atoms": "Si2–N5", "group": "N(Si)(Si), which leaves", "length_ang": 1.689, "bond_order": 0.81, "charge": -1.35, "hydrogen_bonds_accepted": 0}, {"atoms": "Si2–F1", "group": "F", "length_ang": 1.621, "bond_order": 0.61, "charge": -0.59, "hydrogen_bonds_accepted": 0, "angle_from_the_leaving_atom": 105}, {"atoms": "Si2–F3", "group": "F", "length_ang": 1.597, "bond_order": 0.65, "charge": -0.57, "hydrogen_bonds_accepted": 0, "angle_from_the_leaving_atom": 119}, {"atoms": "Si2–F4", "group": "F", "length_ang": 1.594, "bond_order": 0.65, "charge": -0.56, "hydrogen_bonds_accepted": 0, "angle_from_the_leaving_atom": 118}, {"atoms": "Si2–O10", "group": "OH₂", "length_ang": 2.545, "bond_order": 0.14, "charge": -0.76, "hydrogen_bonds_accepted": 1, "angle_from_the_leaving_atom": 84}]}, "intermediate 2", "saddle 2", "intermediate 3", "saddle 3", "the products' complex"], "barrier_at_25_C_kJ_per_mol": {"ωB97M-V": 58.1, "PBE0-D3(BJ)": 50.1, "r²SCAN-D4": 45.9, "LC-ωPBE-D3(BJ)": 54.3, "ωB97M-V in C-PCM": 56.2}}, "net_reaction": {"about": "That bond's reaction with the neutral reagent, between separate molecules in the continuum with no explicit water, each at 1 mol/L but for water, which is pure. Against eight measured equilibria, ωB97M-V's net reactions are 28 kJ/mol (109%) too favourable for the four in which HF replaces a borate's OH, and 6 (47%) off on average for the rest.", "smiles": "F[Si](F)(F)N([SiH3])[SiH3] + O >> O[Si](F)(F)F + [SiH3]N[SiH3]", "free_energy_at_25_C_kJ_per_mol": {"ωB97M-V": -38.2, "PBE0-D3(BJ)": -36.5, "r²SCAN-D4": -42.2, "LC-ωPBE-D3(BJ)": -33.6, "CCSD(T)": -39.1, "ωB97M-V in C-PCM": -42.2}, "energy_without_thermal_terms_by_ωB97M-V_kJ_per_mol": -18.8}, "other_saddles_or_held_points": {"about": "These are the structures' own B3LYP-D4 energies, with no thermal terms, above the reactants' complex. None is on the paths above.", "list": [{"between": ["the products' complex", "an adduct"], "is_a_saddle": true, "energy_kJ_per_mol": -67.1, "changing_bonds_ang": ["Si–N 2.52"]}, {"between": ["intermediate 2", "an adduct"], "is_a_saddle": true, "energy_kJ_per_mol": -43.3, "changing_bonds_ang": ["Si–O 2.40"]}, {"between": ["intermediate 3", "an adduct"], "is_a_saddle": true, "energy_kJ_per_mol": -28.2, "changing_bonds_ang": ["N–H 1.31", "O–H 1.19"]}, {"between": ["the products' complex", "an adduct"], "is_a_saddle": true, "energy_kJ_per_mol": -19.1, "changing_bonds_ang": ["Si–N 2.48", "O–H 1.03", "O–H 1.51"]}, {"between": ["an adduct", "an adduct"], "is_a_saddle": true, "energy_kJ_per_mol": -14.4, "changing_bonds_ang": ["N–H 1.28", "N–H 1.34"]}, {"between": ["an adduct", "an adduct"], "is_a_saddle": true, "energy_kJ_per_mol": -2.8, "changing_bonds_ang": ["N–H 1.28", "O–H 1.25", "O–H 1.50", "O–H 1.04"]}, {"between": ["the products' complex", "an adduct"], "is_a_saddle": true, "energy_kJ_per_mol": -2.3, "changing_bonds_ang": ["Si–N 1.94", "N–H 1.26", "O–H 1.27"]}]}, "starts_in_the_search": 8842, "series": ["Si–N(SiH₃)₂, with NH₂ or F on the centre, in which what changes is the number of F groups on the centre", "SiF₃ bound to N, in which what changes is the group that leaves", "SiF₃ bound to SiH₃ through a bridge, in which what changes is the bridge", "SiF₃–N(SiH₃)₂ with each etchant"], "structures_ang": {"the separate cluster": ["F -1.927 -1.935 0.408", "Si -1.650 -0.385 0.175", "F -2.467 0.034 -1.125", "F -2.358 0.335 1.406", "N -0.030 0.000 -0.006", "Si 1.137 -0.373 1.275", "Si 0.601 0.782 -1.466", "H 1.771 0.876 1.752", "H 2.174 -1.291 0.753", "H 0.373 -1.018 2.368", "H 2.046 0.982 -1.212", "H 0.401 -0.089 -2.646", "H -0.073 2.082 -1.682"], "the reactants' complex": ["F 0.501 1.035 -1.268", "Si 0.970 -0.419 -1.713", "F 2.324 -0.110 -2.515", "F -0.030 -0.947 -2.829", "N 1.321 -1.513 -0.488", "Si 0.230 -2.766 0.119", "Si 2.934 -1.536 0.250", "O -1.558 1.063 1.579", "N 1.073 1.135 2.396", "O -1.669 -0.553 -0.546", "O -2.051 3.253 -0.116", "O -2.615 1.472 -2.147", "H 1.121 -3.902 0.472", "H -0.476 -2.345 1.347", "H -0.711 -3.201 -0.932", "H 2.763 -1.907 1.673", "H 3.810 -2.524 -0.420", "H 3.518 -0.181 0.142", "H -1.722 1.898 1.085", "H -0.597 1.107 1.872", "H 1.222 1.793 3.165", "H 1.390 0.222 2.732", "H 1.711 1.415 1.647", "H -2.376 -1.203 -0.424", "H -1.648 -0.017 0.298", "H -2.846 3.771 0.084", "H -2.294 2.697 -0.896", "H -2.264 0.688 -1.655", "H -2.029 1.573 -2.912"], "held point 1": ["F -0.736 0.753 0.731", "Si 0.524 1.602 0.259", "F 0.357 1.871 -1.296", "F 0.300 3.017 0.966", "N 2.009 0.941 0.669", "Si 3.187 0.278 -0.475", "Si 2.501 0.860 2.372", "O 0.362 -2.331 1.185", "N -2.970 1.781 -1.492", "O 0.472 -1.301 -1.447", "O -2.357 -1.997 0.918", "O -2.294 -0.843 -1.567", "H 2.908 0.786 -1.832", "H 4.516 0.751 -0.014", "H 3.185 -1.199 -0.441", "H 3.455 1.947 2.688", "H 1.281 0.996 3.200", "H 3.152 -0.451 2.595", "H 0.571 -3.272 1.280", "H -0.626 -2.288 1.163", "H -3.018 2.107 -0.523", "H -3.873 2.001 -1.918", "H -2.274 2.365 -1.962", "H -0.488 -1.129 -1.556", "H 0.536 -1.708 -0.557", "H -2.892 -2.804 0.880", "H -2.408 -1.609 0.008", "H -2.812 -1.261 -2.270", "H -2.566 0.137 -1.562"], "intermediate 1": ["F 1.221 1.944 -1.614", "Si 1.544 0.824 -0.380", "F 2.796 1.750 0.129", "F 1.745 -0.185 0.967", "N 1.818 -0.470 -1.504", "Si 1.657 -0.162 -3.219", "Si 2.250 -2.053 -0.898", "O -1.877 2.588 -0.747", "N -1.123 -2.394 2.069", "O -3.458 1.556 1.195", "O -1.218 0.242 2.209", "O -0.008 1.213 0.253", "H 0.291 0.277 -3.594", "H 1.920 -1.438 -3.930", "H 2.637 0.833 -3.719", "H 3.489 -2.034 -0.082", "H 2.506 -2.929 -2.069", "H 1.164 -2.683 -0.108", "H -1.755 3.546 -0.655", "H -2.556 2.334 -0.065", "H -2.039 -2.828 1.927", "H -0.537 -2.671 1.277", "H -0.716 -2.829 2.901", "H -2.734 1.078 1.663", "H -3.824 2.169 1.851", "H -0.866 0.513 3.071", "H -1.190 -0.798 2.187", "H -0.441 0.779 1.106", "H -0.696 1.826 -0.221"], "saddle 1": ["F 1.239 1.929 -1.595", "Si 1.534 0.801 -0.353", "F 2.792 1.719 0.166", "F 1.747 -0.227 0.984", "N 1.814 -0.487 -1.487", "Si 1.642 -0.170 -3.199", "Si 2.262 -2.068 -0.891", "O -1.885 2.606 -0.774", "N -1.111 -2.324 2.052", "O -3.484 1.566 1.181", "O -1.197 0.242 2.158", "O -0.004 1.181 0.278", "H 0.277 0.280 -3.563", "H 1.888 -1.446 -3.917", "H 2.627 0.815 -3.708", "H 3.503 -2.046 -0.081", "H 2.521 -2.937 -2.067", "H 1.185 -2.715 -0.101", "H -1.768 3.564 -0.679", "H -2.560 2.351 -0.093", "H -2.016 -2.736 1.812", "H -0.445 -2.619 1.332", "H -0.809 -2.753 2.930", "H -2.760 1.089 1.646", "H -3.843 2.182 1.838", "H -0.825 0.531 3.006", "H -1.163 -0.840 2.139", "H -0.510 0.718 1.192", "H -0.652 1.794 -0.207"], "intermediate 2": ["F -1.450 1.645 -2.291", "Si -1.323 0.584 -0.951", "F -2.904 0.864 -0.608", "F -1.241 -0.399 0.464", "N -0.868 -0.752 -1.970", "Si -0.864 -2.378 -1.335", "Si -0.395 -0.433 -3.621", "O 2.330 0.327 -0.078", "N 1.021 -1.043 2.034", "O -0.174 1.599 -0.241", "O 0.973 0.887 4.088", "O -0.414 2.500 2.375", "H -0.695 -3.310 -2.479", "H -2.143 -2.724 -0.670", "H 0.250 -2.638 -0.389", "H 0.646 0.619 -3.709", "H 0.197 -1.681 -4.165", "H -1.530 -0.065 -4.505", "H 1.490 0.825 -0.193", "H 0.484 1.526 3.510", "H 1.076 -0.417 2.872", "H -0.343 2.147 1.458", "H 1.248 -2.009 2.286", "H 2.420 -0.192 -0.892", "H 0.001 2.399 -0.761", "H 1.671 -0.689 1.299", "H 1.828 1.307 4.266", "H -1.363 2.492 2.572", "H 0.071 -0.990 1.637"], "saddle 2": ["F -2.002 2.158 -0.336", "Si -1.560 0.578 0.061", "F -1.450 0.996 1.640", "F -3.034 0.057 -0.446", "N -1.123 -1.228 0.539", "Si -2.392 -2.115 1.417", "Si -0.405 -2.165 -0.798", "O 2.351 0.928 0.135", "N 0.862 -1.001 2.234", "O 0.323 2.540 -2.664", "O -0.224 0.603 -0.908", "O 3.010 2.360 -2.151", "H -1.727 -3.111 2.290", "H -3.282 -2.820 0.467", "H -3.174 -1.174 2.247", "H 1.051 -1.927 -0.866", "H -0.625 -3.598 -0.466", "H -1.072 -1.883 -2.085", "H 2.251 1.608 0.819", "H 1.435 0.757 -0.179", "H 0.583 -0.498 3.080", "H -0.183 -1.119 1.360", "H 1.243 -1.906 2.519", "H 1.304 2.585 -2.535", "H -0.007 3.417 -2.415", "H -0.109 1.370 -1.537", "H 1.615 -0.468 1.785", "H 3.452 3.187 -1.906", "H 2.891 1.869 -1.302"], "intermediate 3": ["F -0.308 0.981 2.557", "Si 0.594 0.626 1.241", "F 1.853 1.565 1.809", "F 1.498 -0.730 1.355", "N -0.930 -0.563 0.698", "Si -1.574 -1.612 2.019", "Si -2.222 0.365 -0.167", "O 0.418 1.398 -0.182", "N 1.703 3.609 -0.697", "O -0.018 -2.215 -1.523", "O 1.088 0.059 -2.518", "O 1.319 -3.553 0.513", "H -0.481 -1.964 2.944", "H -2.635 -0.848 2.706", "H -2.139 -2.822 1.385", "H -1.871 0.501 -1.589", "H -3.459 -0.447 -0.041", "H -2.420 1.657 0.515", "H 0.823 0.589 -1.730", "H 0.951 2.288 -0.357", "H 2.705 3.446 -0.823", "H 1.609 4.300 0.051", "H 1.365 4.053 -1.555", "H -0.744 -2.541 -2.075", "H -0.540 -1.202 -0.031", "H 0.601 0.450 -3.259", "H 0.383 -1.452 -2.013", "H 0.857 -3.165 -0.262", "H 1.575 -2.772 1.028"], "saddle 3": ["F -0.279 0.981 2.544", "Si 0.622 0.642 1.219", "F 1.892 1.564 1.806", "F 1.510 -0.729 1.340", "N -0.935 -0.583 0.696", "Si -1.578 -1.604 2.029", "Si -2.199 0.363 -0.178", "O 0.437 1.405 -0.186", "N 1.651 3.530 -0.690", "O 0.008 -2.221 -1.561", "O 1.085 0.096 -2.476", "O 1.296 -3.538 0.520", "H -0.485 -1.959 2.954", "H -2.626 -0.823 2.717", "H -2.165 -2.822 1.427", "H -1.846 0.492 -1.601", "H -3.454 -0.424 -0.063", "H -2.393 1.659 0.498", "H 0.820 0.611 -1.670", "H 1.025 2.418 -0.404", "H 2.657 3.368 -0.788", "H 1.521 4.227 0.047", "H 1.316 3.939 -1.567", "H -0.724 -2.522 -2.120", "H -0.539 -1.223 -0.025", "H 0.588 0.495 -3.206", "H 0.398 -1.431 -2.016", "H 0.846 -3.162 -0.267", "H 1.551 -2.749 1.022"], "the products' complex": ["F -0.641 -1.723 -3.365", "Si -0.946 -1.233 -1.760", "F -0.750 -2.781 -1.256", "F -1.242 -0.764 -0.147", "N 1.276 -0.828 1.365", "Si 1.112 -1.951 2.682", "Si 2.737 -0.455 0.495", "O 0.382 -0.215 -1.755", "N -0.354 2.216 -0.464", "O -3.116 1.744 -1.008", "O 0.344 1.777 2.269", "O -2.483 -0.701 -2.155", "H 2.269 -1.773 3.591", "H 1.075 -3.372 2.243", "H -0.152 -1.661 3.404", "H 3.023 -1.393 -0.619", "H 2.678 0.923 -0.047", "H 3.848 -0.547 1.475", "H 0.695 0.873 2.091", "H 0.889 -0.201 -2.580", "H 0.073 1.409 -0.961", "H -0.148 2.136 0.556", "H -1.384 2.180 -0.627", "H -3.531 2.313 -1.674", "H 0.430 -0.783 0.781", "H -0.422 1.635 2.846", "H -2.980 0.877 -1.458", "H 0.028 3.094 -0.828", "H -2.711 -0.799 -3.092"], "saddle 4": ["F 2.683 2.323 0.351", "Si 1.641 1.118 0.055", "F 0.648 1.894 -0.927", "F 2.584 0.103 -0.734", "N 1.088 0.649 1.579", "Si 0.782 1.876 2.813", "Si 0.874 -1.020 2.103", "O -2.708 1.750 -2.135", "N 0.474 -3.303 -0.930", "O -0.006 -0.629 -0.789", "O -2.338 0.366 0.206", "O -0.676 0.310 -3.311", "H 1.966 2.080 3.681", "H 0.429 3.146 2.140", "H -0.352 1.403 3.640", "H -0.524 -1.480 1.961", "H 1.787 -1.902 1.350", "H 1.230 -1.044 3.544", "H -2.621 1.341 -1.238", "H -2.474 2.682 -2.014", "H 0.041 -3.811 -0.155", "H 1.476 -3.505 -0.887", "H 0.126 -3.732 -1.792", "H -0.185 -0.351 -1.720", "H 0.174 -1.623 -0.843", "H -2.127 0.902 0.984", "H -1.480 -0.053 -0.060", "H -1.432 0.857 -2.979", "H -1.080 -0.348 -3.895"]}, "run_times": ["search by a learned potential (OrbMol-v2) plus a model of solvation (29 atoms): 784 s on 32 vCPUs (AMD EPYC).", "convergence of saddles, with the descents to their ends, by B3LYP-D4 in C-PCM water, in PySCF, 10 runs (29 atoms): 434 to 1,203 s each on 8 vCPUs (AMD EPYC, Intel Xeon).", "relaxation of the lowest candidates by B3LYP-D4 in C-PCM water, in PySCF, 5 runs (29 atoms): 468 to 588 s each on 8 vCPUs (AMD EPYC, Intel Xeon).", "vibrations by B3LYP-D4 in C-PCM water, in PySCF, 10 runs (29 atoms): 570 to 800 s each on 32 vCPUs (AMD EPYC, Intel Xeon).", "def2-TZVPD single points in PySCF, in four functionals in SMD water, and in ωB97M-V also in C-PCM and a vacuum, 15 runs (29 atoms): 510 to 866 s each on 8 vCPUs (AMD EPYC, Intel Xeon).", "search by a learned potential (OrbMol-v2) plus a model of solvation, 2 runs (13 to 16 atoms): 105 to 433 s each on 16 vCPUs (AMD EPYC).", "relaxation of the lowest candidates by B3LYP-D4 in C-PCM water, in PySCF, 5 runs (3 to 16 atoms): 16 to 225 s each on 4 vCPUs (AMD EPYC).", "vibrations by B3LYP-D4 in C-PCM water, in PySCF (13 atoms): 154 s on 16 vCPUs (Intel Xeon).", "vibrations by B3LYP-D4 in C-PCM water, in PySCF, 4 runs (3 to 16 atoms): 7 to 267 s each on 4 vCPUs (AMD EPYC).", "search by a learned potential (OrbMol-v2) plus a model of solvation, 3 runs (3 to 10 atoms): 10 to 133 s each on 4 vCPUs (AMD EPYC).", "def2-TZVPD single points in PySCF, in four functionals in SMD water, and in ωB97M-V also in C-PCM and a vacuum, 5 runs (3 to 16 atoms): 18 to 190 s each on 4 vCPUs (AMD EPYC)."]}